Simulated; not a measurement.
{"material": "amorphous Si₆₃Al₂₉Mg₈ oxide", "family": "silicate, aluminate and oxynitride glasses", "design": {"Al": 29, "Mg": 8, "Sr": 0, "La": 0, "Y": 0, "Sc": 0, "Ta": 0, "Ti": 0, "nitrogen": 0}, "nominal_atomic_percent": {"Si": 22.7, "Al": 10.45, "Mg": 2.88, "O": 63.96}, "method": "A learned potential (a NEP fitted to r²SCAN) cooled 16 melts of about 401 atoms from 3862 K at 7 K/ps in LAMMPS. Anions were kept from pairing in the melts, and any percentage of N in the name is of the anions. The densities and neighbours are the potential's, at 300 K, over the 16 that stayed amorphous. The mean coordination counts the anions around a cation, which lie within 2.4 Å of Al, 2.7 Å of Mg and 2.1 Å of Si. The neighbours are counted in the same way. The rest are means over small cells, which the potential quenched faster. r²SCAN in the DFT code relaxed the atoms without spin, in a cell whose volume the potential had set, and HSE06 was run on the result. A gap lies between a cell's highest filled and lowest empty levels at Γ, so tail and defect states count. The formation energy is from the elements' crystals and O₂ and N₂ molecules, with no correction. The quench is many orders of magnitude faster than any real melt's, and the glass has no hydrogen or pores, so a deposited film may be denser or lighter. This composition may crystallise or unmix when it is really melted.", "check_against_measurements": {"summary": "This method's density was compared with 56 measurements on bulk silicate, aluminate and oxynitride glasses, of which 23 were new after the potential's last refit. It was 4% low on average and 11% low at worst, in the only glass with Ta, and a change between two glasses was off by 3.7% (root mean square). Only one glass had Ti, and every one with nitrogen also had Mg, Sr, Sc, Y or La. The number density is the same quantity over the known mean mass, so it has the same errors. No deposited film was compared, and nor was any gap, formation energy or coordination number.", "properties": {"density": {"bar": "met", "least_change_taken_as_resolved": "8%"}, "number density": {"bar": "met", "least_change_taken_as_resolved": "8%"}}}, "density_g_per_cm3": {"mean": 2.393, "standard_error": 0.01}, "atoms_per_nm3": {"mean": 71.591, "standard_error": 0.294}, "mean_coordination": {"mean": 4.114, "standard_error": 0.004}, "formation_energy_ev_per_atom": {"mean": -2.959, "standard_error": 0.004}, "r2scan_gap_ev": {"mean": 4.673, "standard_error": 0.117}, "hse06_gap_ev": {"mean": 5.786, "standard_error": 0.12}, "each_glass_density_g_per_cm3": [2.443, 2.381, 2.352, 2.407, 2.382, 2.402, 2.397, 2.349, 2.401, 2.413, 2.44, 2.305, 2.36, 2.459, 2.415, 2.383], "neighbours": {"Al": {"O": {"number": 4.158, "distance_angstrom": 1.793}}, "Mg": {"O": {"number": 4.838, "distance_angstrom": 2.118}}, "Si": {"O": {"number": 4.001, "distance_angstrom": 1.628}}}, "small_cells": {"asked": 6, "relaxed": 6, "with_hse06": 6, "whose_relaxation_ended_early": 0, "with_crystalline_order": 0}, "run_times": ["a learned potential's quench at 7 K/ps in LAMMPS, 4 melts to a run, 4 runs (400 to 402 atoms): 2,722 to 4,129 s each on 4 vCPUs (AMD EPYC, Intel Xeon).", "a learned potential's quench of 6 small cells in LAMMPS (78 atoms): 237 s on 4 vCPUs (AMD EPYC).", "r²SCAN relaxation, 6 runs (78 to 80 atoms): 17 to 96 s each on 16 vCPUs (AMD EPYC, Intel Xeon).", "r²SCAN single point, 6 runs (78 to 80 atoms): 8 to 22 s each on 16 vCPUs (Intel Xeon).", "HSE06 single point, 6 runs (78 to 80 atoms): 12 to 68 s each on 16 vCPUs (AMD EPYC, Intel Xeon)."]}